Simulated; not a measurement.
{"formula": "Zr6Co23", "space_group": "Fm-3m", "property": "optical response and colour of a metal", "method": {"name": "r²SCAN", "program": "dft", "known_error": "In our tests on 21 metals, its reflectance near 633 nm missed the measured one by 4 percentage points in the median, but by 19 to 28 in copper, TiN and AuAl₂, and in an earlier test by 38 in VN."}, "notes": ["The spectrum is that of independent particles, without local fields or spin–orbit coupling. The free electrons' damping isn't calculated, but taken as 0.1 eV. The transitions between bands are smeared by 0.1 eV, and their lifetimes, which would smooth peaks and dips, are left out.", "A reflectance is a flat surface's at normal incidence, and the colour is that of its mirror reflection in daylight. They and ε are means over polarisations. The film is free-standing and has that mean ε, and the sunlight is AM1.5G. The sphere is far smaller than the wavelength, and a value for a range is a mean over photon energy.", "These are the figures of the magnetic order that is given, and can change much with that order. The plasma energy and colour can be far off if the moments are false.", "The lowest plasmon is taken as the first energy at which ε₁ rises through zero with an ε₂ under 2, or under 5 if that zero is sharp. The strongest peak of energy loss can lie far higher. Over 8 eV ε₁ often grazes zero, so the plasmon can be many eV wide, and another zero could have counted. Its energy hasn't been tested against measurement.", "The remaining notes are on the crystal's structure and ground state.", "r²SCAN can give a metal moments that are too large, or that the real one lacks, and can choose the wrong order."], "values": {"unscreened_plasma_energy_of_free_electrons_eV": 2.14, "lowest_plasmon_eV": 9.52, "interband_onset_eV": null, "reflectance_percent": {"450 nm": 59, "550 nm": 59, "633 nm": 60, "650 nm": 61}, "permittivity_at_633_nm": {"ε1": -2.4, "ε2": 26}, "interband_ε2": {"0.5 eV": 108, "0.75 eV": 62, "1 eV": 64, "1.25 eV": 51, "1.5 eV": 34, "2 eV": 26, "3 eV": 20, "5 eV": 7.2}, "plasmonic_quality_−ε1/ε2_at_633_nm": 0.09, "colour_CIELAB": {"L*": 81, "a*": -1, "b*": 0, "C*": 1}, "sunlight_absorbed_by_an_opaque_piece_percent": 36, "daylight_through_a_10_nm_film_percent": 16, "absorption_of_a_small_sphere_in_water_um2_per_um3": {"400 to 700 nm": 11, "700 to 1350 nm": 3.6}, "mean_interband_ε2_from_800_to_2500_nm": 60}, "structure": {"cell": {"a": 11.482}, "sites": [["Zr", "24e", 0.2884, 0, 0], ["Co", "4a", 0, 0, 0], ["Co", "24d", 0, 0.25, 0.25], ["Co", "32f", 0.1221, 0.1221, 0.1221], ["Co", "32f", 0.3259, 0.3259, 0.3259]], "relaxed_in": "r²SCAN", "starting_structure": "a measured one from the Crystallography Open Database"}, "ground_state": {"method": "r²SCAN", "program": "dft", "energy_above_hull_meV_per_atom": 0, "magnetic_order": "ferromagnetic"}, "notes_on_the_results": {"notes": ["The mean ε₁ first rises through zero at 0.23 eV, but with an ε₂ of 179 that is too damped to count as a plasmon. The lowest zero that is sharp, or has little loss, is the plasmon at 9.52 eV.", "The mean ε₂ of the transitions between bands is already over 1 at 0.3 eV, the lowest energy that is looked at, so no onset is given. A clear window, in which it stays under 1 just above the plasmon, is looked for only where the plasmon lies under 5 eV.", "The absorption of a small sphere of it in water has no strong, clear peak between 0.5 and 5 eV, but rises to 74 μm² per μm³ by 5 eV. The sphere's plasmon needs ε₁ near −3.5 and a small ε₂."]}, "run_times": {"this_property": ["r²SCAN single point with independent-particle optics (29 atoms, 6×6×6 k-mesh, 264 empty bands, spin-polarised): 29 min on 16 vCPUs (AMD EPYC)."]}}